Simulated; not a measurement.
{"formula": "CuAgAu4", "space_group": "C2/m", "property": "Mössbauer parameters", "of": {"nucleus": "197Au"}, "method": {"name": "r²SCAN", "program": "dft", "known_error": "Those of linear gold(I) were 11 to 38% too small, and those of square-planar gold(III) up to 1.9 mm/s off, most of all where the measured one is near zero."}, "notes": ["Spin–orbit coupling is left out, which can move the gradients at and beside Au. In our tests it moved some heavy elements' by next to nothing, and Bi's in Bi₂Se₃ by over half.", "Where the asymmetry is near 1, the signs and Vzz's axis say little."], "caution": "Some of these results are doubtful; see the notes after them.", "structure": {"cell": {"a": 9.115, "b": 4.011, "c": 5.745, "beta": 108.73}, "sites": [["Cu", "2a", 0, 0, 0], ["Ag", "2c", 0, 0, 0.5], ["Au", "4i", 0.3331, 0, 0.1639], ["Au", "4i", 0.3402, 0, 0.6771]], "relaxed_in": "r²SCAN", "starting_structure": "a calculated one from the Alexandria database"}, "values": {"sites": {"Au1": {"isomer_shift_mm_per_s": null, "quadrupole_splitting_mm_per_s": 0.25, "Vzz_1e21_V_per_m2": 2.08, "asymmetry": 0.86, "Vzz_axis": "along b"}, "Au2": {"isomer_shift_mm_per_s": null, "quadrupole_splitting_mm_per_s": -0.45, "Vzz_1e21_V_per_m2": -3.81, "asymmetry": 0.85, "Vzz_axis": "at 79° to its shortest bond (to Cu)"}}}, "ground_state": {"method": "r²SCAN", "program": "dft", "energy_above_hull_meV_per_atom": 29, "magnetic_order": "none"}, "notes_on_the_results": {"notes": ["The parameters are for atoms at rest. Velocities are for the γ ray of 77.3 keV. The splitting has the sign of eQVzz, for the ground level's tabulated quadrupole moment Q of +547 mb (Stone, IAEA, INDC(NDS)-0833, 2021). A site's number counts its element's sites in the structure's order.", "At Au1 the isomer shift comes out as +0.22 mm/s.", "At Au1, a coarser mesh of k-points changes the quadrupole splitting by 0.02 mm/s.", "At Au2 the isomer shift comes out as +0.27 mm/s.", "At Au2, a coarser mesh of k-points changes the quadrupole splitting by 0.03 mm/s.", "By Löwdin's projections in the DFT code, Au1's d orbitals hold 9.78 electrons, and dxy + dx²−y² − (dxz + dyz)/2 − dz² is −0.01, with z along the axis of Vzz; Au2's d orbitals hold 9.78 electrons, and dxy + dx²−y² − (dxz + dyz)/2 − dz² is +0.01, with z along the axis of Vzz. These counts move charge from anions to cations, so they compare only between sites with like neighbours, and to about 0.03 electron. A positive imbalance makes Vzz more positive, but uneven p orbitals, which aren't counted, often outweigh it.", "The isomer shift is against a source in Pt, from the density at the nucleus by a straight line that is fitted to the measured shifts of 12 sites. It misses those by nearly a fifth of their range, so the shift isn't given as a value."]}, "run_times": {"this_property": ["r²SCAN single point with electric field gradients (6 atoms, 4,080 k-points): 71 s on 16 vCPUs (Intel Xeon).", "r²SCAN single point with electric field gradients on a coarser k-mesh as a check (6 atoms, 1,944 k-points): 35 s on 4 vCPUs (Intel Xeon).", "r²SCAN single point (6 atoms, 972 k-points): 43 s on 4 vCPUs (AMD EPYC).", "Together these used 24 vCPU-minutes."]}}